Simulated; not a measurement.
{"formula": "Ca3Pd9B2As", "space_group": "P-3m1", "property": "Bader charges", "method": {"name": "r²SCAN, with Bader's analysis of the density", "program": "our DFT code", "known_error": "In our tests on over 100 crystals, our DFT code's and VASP's mean charges of an element differed by 0.01 e in the median, and by about 0.3 e at most, in perchlorates, where our DFT code's match a calculation with all the electrons."}, "notes": ["Sites are numbered by element in the order of the structure's list, and are given only where an element's atoms differ by 0.05 e or more.", "A Bader charge is not an oxidation state: in a salt it's usually smaller, and in an alloy it also counts how the atoms share the space.", "Our own script averages the atoms' charges, and gives any maximum of the density on a bond between two like atoms of a non-metal or metalloid to those atoms.", "Electrons between the atoms, as in an electride, count as an atom's unless the density has a maximum there."], "structure": {"cell": {"a": 5.834, "c": 8.685}, "sites": [["Ca", "1a", 0, 0, 0], ["Ca", "2d", "1/3", "2/3", 0.376], ["Pd", "3e", 0.5, 0, 0], ["Pd", "6i", 0.1648, 0.8352, 0.7185], ["B", "2d", "1/3", "2/3", 0.8517], ["As", "1b", 0, 0, 0.5]], "relaxed_in": "r²SCAN", "starting_structure": "a calculated one from the Alexandria database"}, "values": {"mean_charges_e": {"Ca": 1.43, "Pd": -0.45, "B": 0.13, "As": -0.46}, "charges_of_unlike_sites_e": {"Ca1": 1.36, "Ca2": 1.46, "Pd1": -0.34, "Pd2": -0.51}, "mean_basin_volumes_Å3": {"Ca": 13.3, "Pd": 20.4, "B": 6.4, "As": 20.1}}, "ground_state": {"method": "r²SCAN", "program": "our DFT code", "energy_above_hull_meV_per_atom": 54, "magnetic_order": "none"}, "run_times": {"this_property": ["Our DFT code, r²SCAN single point with Bader charges (15 atoms, 450 k-points): 28 s on 16 vCPUs (Intel Xeon)."]}}